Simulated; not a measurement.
{"formula": "Zn2Ti3O8", "space_group": "C2/m", "property": "relaxed structure and formation energy", "method": {"name": "r²SCAN", "program": "dft", "known_error": "On oxides and halides in our tests, it missed measured formation enthalpies by 0.07 eV per atom and volumes by 1% on average. Its competing phases and elements may have used any of our builds. Put on one zero, their energies agreed within 0.13 meV per atom in nine of ten, but about one magnetic run in fifty ended in another state."}, "notes": ["The hull is built from a list of measured and predicted phases of these elements, in the same method. Most of those were relaxed by a learned potential and then loosely by DFT, which in a few left the potential's cell as it was.", "In our tests the cohesive energies of 22 transition metals missed by 0.4 eV per atom on average, and a compound carries its elements' errors in proportion.", "A label such as Ti1 counts that element's sites, in the structure's order.", "The formation energy is relative to hcp Zn, ω-Ti (lower in r²SCAN than its usual form) and O₂ molecules.", "The gap in r²SCAN is typically 20 to 30% too narrow, by our tests."], "caution": "Some of these results are doubtful; see the notes after them.", "values": {"formation_energy_eV_per_atom": -2.775, "energy_above_hull_meV_per_atom": 47, "cohesive_energy_eV_per_atom": 5.83, "band_gap_eV": 2.72, "gap_is_direct": false, "least_direct_gap_eV": 2.84, "density_g_per_cm3": 4.63, "volume_Å3_per_atom": 11.1, "magnetic_order": "none", "dimensions_of_bonding": 3, "is_polar": false, "nearest_neighbours_Å": {"Ti–O": 1.9, "Zn–O": 1.95}, "neighbours": {"Zn": "4 O (2 at 1.95, 1 at 1.96 and 1 at 2.02 Å) [ZnO₄ tetrahedron, angles 102 to 116°]", "Ti1": "6 O (4 at 1.94 and 2 at 1.99 Å) [TiO₆ octahedron, angles 83 to 97°]", "Ti2": "6 O (2 at 1.90, 2 at 1.93 and 2 at 2.09 Å) [TiO₆ octahedron, uneven bonds, angles 81 to 97°]", "O1": "1 Zn at 1.96 Å and 3 Ti (1 at 1.99 and 2 at 2.09 Å)", "O2": "2 Ti at 1.90 Å and 1 Zn at 2.02 Å", "O3": "2 Ti at 1.93 and 1.94 Å and 1 Zn at 1.95 Å"}, "shortest_distances_of_other_pairs_Å": {"Ti–Ti": 2.81, "Zn–Ti": 3.32, "Zn–Zn": 3.5}, "lowest_mixture_of_other_formulas": [{"formula": "ZnTiO3", "space_group": "R-3", "share_of_atoms": 0.769, "formation_energy_eV_per_atom": -2.655, "structure_is_from": "the Materials Project"}, {"formula": "TiO2", "space_group": "I4_1/amd", "share_of_atoms": 0.231, "formation_energy_eV_per_atom": -3.326, "structure_is_from": "the Materials Project"}], "energy_above_that_mixture_meV_per_atom": 35}, "measured": ["Measured on ZnTi1.5O4 (alloy, spinel, Fd-3m): density 4.52 g/cm³ (X-ray density)."], "structure": {"cell": {"a": 11.448, "b": 5.997, "c": 5.074, "beta": 124.07}, "sites": [["Zn", "4i", 0.3157, 0, 0.7854], ["Ti", "2a", 0, 0, 0], ["Ti", "4h", 0, 0.2661, 0.5], ["O", "4i", 0.1112, 0, 0.4728], ["O", "4i", 0.3898, 0, 0.5052], ["O", "8j", 0.1062, 0.2319, 0.9551]], "relaxed_in": "r²SCAN", "before_relaxation": {"source": "a calculated one from the Materials Project", "space_group": "C2/m", "cell": {"a": 10.498, "b": 5.991, "c": 5.017, "beta": 112.45}, "sites": [["Zn", "4i", 0.285, 0, 0.8481], ["Ti", "2a", 0, 0, 0], ["Ti", "4h", 0, 0.267, 0.5], ["O", "4i", 0.1077, 0, 0.4215], ["O", "4i", 0.3947, 0, 0.5733], ["O", "8j", 0.114, 0.227, 0.91]]}}, "notes_on_the_results": {"notes": ["DFT reaches this structure both by itself and after a learned potential has taken the relaxation's first steps. No distortion of lower symmetry was looked for, except any that an order of spins or orbitals brings, so the crystal may be unstable against one.", "The crystal's relaxation moved far from the starting structure.", "Through its 4 O, Zn shares corners with 9 Ti. Through its 6 O, each Ti shares edges with 4 Ti, and corners with 6 Zn.", "The crystal lies 47 meV per atom above another structure of this formula, one from the Materials Project in space group P4_332. That structure has a formation energy of −2.822 eV per atom and 11.3 Å³ per atom, and is listed with 52 atoms in its primitive cell. On its own mesh of k-points, that structure's gap is 3.1 eV in r²SCAN.", "The TiO₂ in the mixture lies 14 meV per atom below its usual form, which is in space group P4_2/mnm (COD 9001681).", "No moments survive from a start with parallel spins.", "The band gap is indirect, from a point near k = (0, 0.39, 0) to Γ. The least direct gap lies at Γ. Here k is in the reciprocal axes of the conventional cell."]}, "run_times": {"relaxation_and_ground_state": ["The learned potential PET-MAD, first guess at the structure, which DFT may not use (13 atoms): 13 s on 4 vCPUs (AMD EPYC).", "r²SCAN single point, 3 runs (13 atoms): from 12 s (64 k-points, spin-polarised) to 32 s (288 k-points) on 4 vCPUs (AMD EPYC), summing to 57 s.", "r²SCAN relaxation, 3 runs (13 atoms): from 8 s (48 k-points, 2 steps) to 16 s (48 k-points, 9 steps) on 4 vCPUs (AMD EPYC), summing to 39 s.", "r²SCAN single point with band energies (13 atoms, 64 k-points, bands at 112 k-points): 8 s on 16 vCPUs (AMD EPYC).", "r²SCAN single point with band energies (13 atoms, 64 k-points, bands at 15 k-points): 8 s on 4 vCPUs (AMD EPYC).", "Together these used 9.9 vCPU-minutes."]}}